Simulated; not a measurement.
{"what": "The passage of one Pt atom through monolayer h-BN with a single B vacancy, at 2% biaxial tension.", "series": ["Metals through monolayer h-BN with a single B vacancy, at 2% biaxial tension (the metal changes)", "Pt through monolayer h-BN with a single B vacancy, under biaxial tension (the strain changes)"], "method": "Plane-wave PAW DFT in our DFT code, with a smooth cutoff about 570 eV, Gaussian smearing of 0.01 eV, a dipole correction and a search for lower electronic states at each minimum and top. Structures, and every value that names no other method, are from r²SCAN+rVV10 on Γ alone, at its own lattice constant. The values of HSE06+rVV10, rev-vdW-DF2, RPBE are single points at those structures, and not their own minima or saddles. HSE06's rVV10 has our DFT code's own fitted damping. RPBE has no dispersion. The periodic cell is neutral, with one guest, and the sheet free-standing, with no substrate, metal film or field. Energies are static, with no zero-point or thermal terms, and with collinear spin and no spin–orbit coupling.", "search": "The learned potential PET-MAD-S 1.6 proposed the structures: it dropped the atom on up to ten spots of each face (or of one, where they're alike) and put it at 16 random places in the sheet, all within 2.3 Å of the defect's middle, and relaxed 9 ways through, of which 1 had its minima relaxed in DFT. The minima and tops given here were then relaxed in r²SCAN+rVV10, with every atom free and the cell fixed, the tops by a climbing elastic band. The atom was also dropped into the widest channel in r²SCAN+rVV10 itself. The path is the lowest over all those hops, which may be joined through copies by symmetry. Hops that looked far lower than the highest weren't climbed. No path was tried on which the atom stays behind in place of one of the sheet's, so a lower route may exist.", "lab_check": "The barriers are unchecked, as we found no measured one for a metal's passage through a known opening. Against related measurements, mostly on supported sheets or bulk crystals, r²SCAN+rVV10 missed two of our marks. Taking a top under the free atom's energy plus 0.3 eV as passable, it gave 4 of 5 reported outcomes (3 of them inferred with DFT's help), but not the only one that was blocked, Au at bilayer silica. For K on graphene it gave a binding 46% (0.46 eV) stronger, and a height just over 7% lower, than those on graphite, against marks of 25% and 7%. It met our marks on 6 bond lengths in graphene's holes (1.2% off on average; 4 are EXAFS fits of N-doped carbon powders) and on adatoms' sites and magnetism (5 of 6 right, but not Co's site).", "known_errors": "The search can miss a lower path or minimum. A second one, with other random starts and twice the effort, moved 5 of 58 random cases' barriers by over 0.1 eV: one down by 0.4 eV (53%), and four up by 8 to 14%. Another learned potential led DFT to a barrier over 0.1 eV lower in 2 of 27 (by 4 to 5%), and to such a deeper minimum in 1 of 28 (by 7% of its binding). Cells about twice as large moved 10 barriers by 0.05 eV on average (1.5% of their mean, but 45% of the smallest), and their binding energies by up to 7%, though the cases that depend most on the k-mesh weren't among them. In 4 cases VASP, on the same structures, differed by up to 0.02 eV in the barrier (at most 8%) and up to 0.13 eV in the binding energy (29% of that one).", "definitions": "A minimum counts if the guest has pulled none of the sheet's atoms from its place and lies within 3.1 Å of the defect's axis, or else only where no other was found. A landing is the lowest such one that an atom dropped from that side relaxed into, which can lie within the sheet, or at which the proposed paths stopped at over 0.5 Å from the middle on that side, if the way from there has the same top. A barrier is the path's top over that landing, so it leaves out the energy to get away again afterwards. The binding energy is the free atom's and the empty sheet's, less that of the deepest minimum that counts, which needn't lie on the path. A height is over the sheet's middle plane, as that lies about the atom. The solid metal is fcc Pt.", "empty_sheet": {"cell": "N36B35", "unstrained_lattice_constant_A": 2.499, "faces_are_alike": true, "widest_straight_channel_radius_to_the_nuclei_A": 1.67, "buckling_A": 0.0, "cell_moment_muB": {"r²SCAN+rVV10": 1.0, "HSE06+rVV10": 1.0, "rev-vdW-DF2": 1.0, "RPBE": 1.0}, "highest_filled_and_lowest_empty_level_from_the_upper_vacuum_eV": {"r²SCAN+rVV10": [-6.12, -4.8], "HSE06+rVV10": [-6.67, -4.45]}, "about": "This is the lowest form that was found from starts near the plain cut. One whose atoms have hopped to other sites could be lower.", "largest_move_as_the_opening_relaxed_A": 0.23}, "free_atom_moment_muB": {"r²SCAN+rVV10": 2.0, "HSE06+rVV10": 2.0, "rev-vdW-DF2": 2.0, "RPBE": 2.0}, "outcome": "In r²SCAN+rVV10 the opening holds the atom 5.3 eV more tightly than the perfect sheet does, so getting away costs more than passing.", "energies": {"barrier_from_above_eV": {"r²SCAN+rVV10": 1.06, "HSE06+rVV10": 1.09, "rev-vdW-DF2": 1.09, "RPBE": 1.2}, "binding_energy_eV": {"r²SCAN+rVV10": 7.14, "HSE06+rVV10": 7.11, "rev-vdW-DF2": 7.29, "RPBE": 6.19}, "top_over_the_free_atom_eV": {"r²SCAN+rVV10": -6.08, "HSE06+rVV10": -6.02, "rev-vdW-DF2": -6.2, "RPBE": -4.99}, "deepest_minimum_over_the_solid_metal_eV": {"r²SCAN+rVV10": -1.03}, "top_over_the_solid_metal_eV": {"r²SCAN+rVV10": 0.03}, "deepest_minimum_over_an_adatom_on_the_perfect_sheet_eV": {"r²SCAN+rVV10": -5.29, "HSE06+rVV10": -5.42, "rev-vdW-DF2": -5.38, "RPBE": -5.05}, "top_over_an_adatom_on_the_perfect_sheet_eV": {"r²SCAN+rVV10": -4.23, "HSE06+rVV10": -4.33, "rev-vdW-DF2": -4.29, "RPBE": -3.85}}, "agreement": {"barrier_from_above": "The 4 functionals span 0.14 eV (13% of r²SCAN+rVV10's value), and agree on the sign.", "binding_energy": "The 4 functionals span 1.10 eV (15% of r²SCAN+rVV10's value), and agree on the sign.", "top_over_the_free_atom": "The 4 functionals span 1.21 eV (20% of r²SCAN+rVV10's value), and agree on the sign."}, "rates": {"about": "log₁₀ of the passages a second of an atom at the upper landing, by Arrhenius's law with an assumed, and not calculated, attempt frequency of 10¹³ per second. It leaves out getting away on the far side, and the atom's leaving by easier ways.", "at_100_C": {"r²SCAN+rVV10": -1.3, "HSE06+rVV10": -1.7, "rev-vdW-DF2": -1.7, "RPBE": -3.2, "spread_in_decades": 1.9}, "at_400_C": {"r²SCAN+rVV10": 5.1, "HSE06+rVV10": 4.8, "rev-vdW-DF2": 4.8, "RPBE": 4.0, "spread_in_decades": 1.0}}, "landing_from_above": {"height_A": 1.11, "nearest_neighbours_A": {"N": [1.91, 1.92, 2.01]}, "guest_hirshfeld_moment_muB": 0.57, "guest_bader_charge_e": 0.79, "largest_move_of_a_sheet_atom_A": 0.43, "cell_moment_muB": {"r²SCAN+rVV10": 1.0, "HSE06+rVV10": 1.0, "rev-vdW-DF2": 1.0, "RPBE": 1.0}, "highest_filled_and_lowest_empty_level_from_the_upper_vacuum_eV": {"r²SCAN+rVV10": [-4.37, -3.85], "HSE06+rVV10": [-5.02, -3.47]}}, "top_of_the_path": {"height_A": 0.0, "nearest_neighbours_A": {"N": [1.87, 1.9, 1.9]}, "guest_hirshfeld_moment_muB": 0.46, "guest_bader_charge_e": 0.81, "largest_move_of_a_sheet_atom_A": 0.72, "cell_moment_muB": {"r²SCAN+rVV10": 1.0, "HSE06+rVV10": 1.0, "rev-vdW-DF2": 1.0, "RPBE": 1.0}, "highest_filled_and_lowest_empty_level_from_the_upper_vacuum_eV": {"r²SCAN+rVV10": [-5.15, -4.16], "HSE06+rVV10": [-5.9, -3.87]}, "energy_of_bending_the_sheet_alone_eV": 1.01}, "path": {"about": "From above to below, in r²SCAN+rVV10. Energies count from the landing from above, and the images' include the smearing's entropy.", "steps": [{"minimum_eV": 0.0, "height_A": 1.11, "nearest_neighbours_A": {"N": [1.91, 1.92, 2.01]}}, {"hop": "climbed", "top_eV": 1.06, "images_height_A": [1.11, 1.08, 0.76, 0.0, -0.95, -1.11], "images_eV": [0.0, 0.07, 0.39, 1.06, 0.21, 0.0], "images_cell_moment_muB": [1.0, 1.0, 1.0, 1.0, 1.0, 1.0]}, {"minimum_eV": 0.0, "height_A": -1.11, "nearest_neighbours_A": {"N": [1.91, 1.92, 2.01]}}], "crosses_this_far_from_the_axis_A": 0.2}, "structures": {"about": "Cartesian positions in Å, from r²SCAN+rVV10, of the guest and of 24 of the sheet's atoms about its way.", "cell": [[15.296, 0.0, 0.0], [-7.648, 13.247, 0.0], [0.0, 0.0, 14.0]], "empty": ["N 1.46 -0.86 0.00", "B -1.32 2.24 0.00", "N -0.01 1.70 0.00", "N -1.29 3.72 0.00", "B 1.28 -2.26 0.00", "N 2.58 -2.98 0.00", "B 2.58 0.01 0.00", "N 3.86 -0.75 0.00", "B 1.30 2.23 0.00", "N 2.56 1.48 0.00", "B 0.00 4.44 0.00", "N 1.28 3.71 0.00", "B 3.84 -2.22 0.00", "B 3.83 2.21 0.00", "N -3.85 -0.74 0.00", "B -3.83 -2.21 0.00", "N -2.57 -2.96 0.00", "B -2.58 0.03 0.00", "N -1.45 -0.84 0.00", "B -3.84 2.22 0.00", "N -2.57 1.49 0.00", "B 0.00 -4.44 0.00", "B -1.27 -2.25 0.00", "N 0.00 -2.97 0.00"], "landing_from_above": ["Pt 0.04 0.03 1.34", "N 1.49 -0.83 0.41", "B -1.30 2.25 0.18", "N 0.03 1.70 0.40", "N -1.28 3.71 0.00", "B 1.31 -2.25 0.18", "N 2.57 -2.97 0.00", "B 2.64 0.00 0.17", "N 3.88 -0.74 -0.01", "B 1.32 2.28 0.17", "N 2.58 1.49 0.13", "B 0.00 4.44 -0.02", "N 1.30 3.73 -0.01", "B 3.84 -2.22 -0.02", "B 3.84 2.22 0.01", "N -3.89 -0.75 -0.02", "B -3.86 -2.23 -0.04", "N -2.59 -2.99 -0.02", "B -2.63 -0.03 0.18", "N -1.51 -0.87 0.43", "B -3.83 2.21 0.04", "N -2.56 1.47 0.15", "B 0.00 -4.42 0.04", "B -1.34 -2.26 0.18", "N -0.01 -2.95 0.16"], "top_of_the_path": ["Pt 0.15 0.09 0.00", "N 1.58 -0.95 0.71", "B -1.32 2.34 -0.32", "N -0.03 1.84 -0.71", "N -1.31 3.77 -0.12", "B 1.36 -2.31 0.32", "N 2.61 -3.02 0.12", "B 2.65 -0.07 0.27", "N 3.90 -0.77 0.10", "B 1.27 2.33 -0.27", "N 2.50 1.44 0.00", "B -0.01 4.47 -0.09", "N 1.28 3.76 -0.10", "B 3.87 -2.25 0.09", "B 3.80 2.19 0.00", "N -3.88 -0.74 -0.04", "B -3.84 -2.22 0.00", "N -2.58 -2.99 0.04", "B -2.63 0.01 -0.08", "N -1.47 -0.85 0.00", "B -3.84 2.22 -0.10", "N -2.56 1.50 -0.19", "B 0.01 -4.43 0.10", "B -1.31 -2.28 0.08", "N 0.02 -2.96 0.19"]}, "run_times": ["relaxation with r²SCAN+rVV10 in our DFT code (2 atoms): 4 s on 8 vCPUs (AMD EPYC).", "starting structures, relaxed by the learned potential PET-MAD-S 1.6 (71 atoms): 70 s on 4 vCPUs (AMD EPYC).", "r²SCAN+rVV10 relaxations in our DFT code, with searches for lower electronic states, 17 runs (71 to 72 atoms): 91 to 482 s each on 16 vCPUs (AMD EPYC, Intel Xeon).", "a search for resting places and paths, by the learned potential PET-MAD-S 1.6 (72 atoms): 485 s on 8 vCPUs (AMD EPYC).", "r²SCAN+rVV10 climbing elastic band in our DFT code, with a search for lower electronic states at its top, 2 runs (72 atoms): 533 to 674 s each on 16 vCPUs (AMD EPYC, Intel Xeon).", "single points in our DFT code, with searches for lower electronic states, by r²SCAN+rVV10, rev-vdW-DF2, RPBE, 4 runs (1 to 72 atoms): 158 to 229 s each on 16 vCPUs (AMD EPYC, Intel Xeon).", "HSE06+rVV10 single point in our DFT code, started from r²SCAN+rVV10's, with searches for lower electronic states, 2 runs (72 atoms): 20 to 36 s each on one H100.", "single points in our DFT code, with searches for lower electronic states, by r²SCAN+rVV10 (71 atoms): 69 s on 16 vCPUs (Intel Xeon).", "HSE06+rVV10 single point in our DFT code, started from r²SCAN+rVV10's, with searches for lower electronic states, 2 runs (1 to 71 atoms): 20 to 45 s each on one H200.", "r²SCAN+rVV10 relaxation of the solid metal in our DFT code (1 atoms): 10 s on 8 vCPUs (AMD EPYC)."]}